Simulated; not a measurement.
{"formula": "LiPdPaTe3", "space_group": "P2_1/m", "property": "effective masses", "method": {"name": "r²SCAN+rVV10 without spin–orbit coupling or phonons, as the bare bands' conductivity masses, averaged over each edge's carriers at 300 K", "program": "The DFT code and BoltzTraP2 26.3.1"}, "notes": ["A carrier's mass is the harmonic mean over directions.", "The distance to the next band is the least at one k-point, among the states within 0.1 eV of the edge.", "In reality an actinide's 5f bands are much changed by spin–orbit coupling and by correlation, which are left out, so the figures for any edge that is made of them are only a rough guide.", "Coordinates of k are in the reciprocal axes of the conventional cell.", "The remaining notes are on the crystal's structure and ground state.", "Few compounds of Pa have been made, so a missing competing phase is likelier than usual.", "Without spin–orbit coupling, a narrow gap in r²SCAN+rVV10 of a compound of Sb, Te, Hg or Tl can be too wide as well as too narrow."], "caution": "Some of these results are doubtful; see the notes after them.", "values": {"electron_mass_mₑ": 10, "electron_masses_by_direction_mₑ": {"at 4° from [101]": 5.1, "along b": 15, "at 7° from [10−1]": 31}, "electron_density_of_states_mass_mₑ": 11, "effective_density_of_conduction_states_at_300_K_per_cm3": 9.4e+20, "conduction_bottom_at": "zone-boundary point k = (0.5, 0, −0.5)", "distance_to_the_next_conduction_band_eV": 0.0, "hole_mass_mₑ": 0.54, "hole_masses_by_direction_mₑ": {"at 3° from the normal to the bc plane": 0.21, "at 3° from c": 2.5, "along b": 2.6}, "hole_density_of_states_mass_mₑ": 1.0, "effective_density_of_valence_states_at_300_K_per_cm3": 2.6e+19, "valence_top_at": "Γ", "distance_to_the_next_valence_band_eV": 0.07}, "structure": {"cell": {"a": 7.918, "b": 4.059, "c": 9.684, "beta": 97.17}, "sites": [["Li", "2e", 0.1502, 0.25, 0.1633], ["Pd", "2e", 0.5714, 0.25, 0.5829], ["Pa", "2e", 0.6698, 0.25, 0.2831], ["Te", "2e", 0.1063, 0.25, 0.8493], ["Te", "2e", 0.2132, 0.25, 0.4781], ["Te", "2e", 0.5863, 0.25, 0.8595]], "relaxed_in": "r²SCAN+rVV10", "starting_structure": "a calculated one from the Alexandria database"}, "ground_state": {"method": "r²SCAN+rVV10", "program": "dft", "energy_above_hull_meV_per_atom": 6, "magnetic_order": "none"}, "notes_on_the_results": {"on_the_method": {"known_error": "We have no test on bands as narrow as its electrons', whose masses depend strongly on the functional, and whose real carriers often hop as small polarons."}}, "run_times": {"this_property": ["r²SCAN+rVV10 single point with band energies, 6 runs (12 atoms, 84 k-points): from 9 s (bands at 52 k-points) to 47 s (bands at 320 k-points) on 16 vCPUs (Intel Xeon), summing to 3.1 min.", "BoltzTraP2, band interpolation and Boltzmann transport (12 atoms, 12 bands, 781 irreducible k-points): 28 s on 4 vCPUs (Intel Xeon).", "Together these used 51 vCPU-minutes."]}}